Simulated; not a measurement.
{"formula": "C17H18N2O2", "space_group": "P-1", "property": "Bader charges", "method": {"name": "r²SCAN+rVV10, with Bader's analysis of the density", "program": "our DFT code", "known_error": "In our tests on over 100 crystals, our DFT code's and VASP's mean charges of an element differed by 0.01 e in the median, and by about 0.3 e at most, in perchlorates, where our DFT code's match a calculation with all the electrons."}, "notes": ["Sites are numbered by element in the order of the structure's list, and are given only where an element's atoms differ by 0.05 e or more.", "A Bader charge is not an oxidation state: in a salt it's usually smaller, and in an alloy it also counts how the atoms share the space.", "Our own script averages the atoms' charges, and gives any maximum of the density on a bond between two like atoms of a non-metal or metalloid to those atoms.", "The remaining notes are on the crystal's structure and ground state.", "In a crystal of molecules, the gap in r²SCAN+rVV10 was typically 35 to 45% narrower than by G₀W₀ in our tests."], "values": {"mean_charges_e": {"C": 0.24, "H": 0.06, "O": -1.25, "N": -1.27}, "charges_of_unlike_sites_e": {"C1": 0.33, "C2": -0.05, "C3": -0.01, "C4": 0.39, "C5": 0.04, "C6": -0.05, "C7": 1.33, "C8": -0.04, "C9": -0.02, "C10": 0.46, "C11": -0.05, "C12": 1.49, "C13": 0.34, "C14": -0.04, "C15": -0.05, "C16": 0.0, "C17": -0.04, "H1": 0.06, "H2": 0.02, "H3": 0.08, "H4": 0.06, "H5": 0.07, "H6": 0.04, "H7": 0.0, "H8": 0.0, "H9": 0.07, "H10": 0.0, "H11": 0.02, "H12": 0.14, "H13": 0.09, "H14": 0.18, "H15": 0.05, "H16": 0.06, "H17": 0.06, "H18": 0.04}, "mean_basin_volumes_Å3": {"C": 9.6, "H": 6.6, "O": 17.4, "N": 10.7}}, "structure": {"cell": {"a": 5.43, "b": 11.361, "c": 11.847, "alpha": 72.1, "beta": 84.77, "gamma": 83.8}, "sites": [["C", "2i", 0.013, 0.1452, 0.1068], ["C", "2i", 0.0108, 0.4863, 0.3585], ["C", "2i", 0.0721, 0.3551, 0.9651], ["C", "2i", 0.0608, 0.7086, 0.3384], ["C", "2i", 0.1009, 0.722, 0.9389], ["C", "2i", 0.0879, 0.3742, 0.3367], ["C", "2i", 0.122, 0.9568, 0.683], ["C", "2i", 0.1611, 0.5851, 0.3219], ["C", "2i", 0.2803, 0.0417, 0.6008], ["C", "2i", 0.3256, 0.9873, 0.8455], ["C", "2i", 0.318, 0.3589, 0.2783], ["C", "2i", 0.3279, 0.8655, 0.2138], ["C", "2i", 0.365, 0.814, 0.4214], ["C", "2i", 0.391, 0.569, 0.2639], ["C", "2i", 0.4521, 0.0938, 0.6427], ["C", "2i", 0.4773, 0.0655, 0.7657], ["C", "2i", 0.4688, 0.4568, 0.2422], ["H", "2i", -0.036, 0.6948, 0.4259], ["H", "2i", -0.0155, 0.4476, 0.9234], ["H", "2i", -0.0295, 0.2978, 0.3638], ["H", "2i", 0.0757, 0.2479, 0.728], ["H", "2i", 0.0535, 0.1057, 0.0335], ["H", "2i", 0.1695, 0.5019, 0.5966], ["H", "2i", 0.1199, 0.3103, 0.8956], ["H", "2i", 0.1358, 0.6832, 0.8646], ["H", "2i", 0.1831, 0.142, 0.1502], ["H", "2i", 0.2443, 0.3652, 0.0013], ["H", "2i", 0.2789, 0.7224, 0.9753], ["H", "2i", 0.2497, 0.0617, 0.5073], ["H", "2i", 0.2298, 0.8509, 0.4793], ["H", "2i", 0.3331, 0.9625, 0.9415], ["H", "2i", 0.3519, 0.5529, 0.8036], ["H", "2i", 0.3761, 0.2709, 0.2617], ["H", "2i", 0.4567, 0.7267, 0.476], ["H", "2i", 0.4901, 0.3553, 0.7664], ["O", "2i", 0.0377, 0.0966, 0.3457], ["O", "2i", 0.249, 0.8657, 0.1196], ["N", "2i", 0.1527, 0.9359, 0.8055], ["N", "2i", 0.2444, 0.7955, 0.3237]], "relaxed_in": "r²SCAN+rVV10", "starting_structure": "a measured one from the Crystallography Open Database"}, "ground_state": {"method": "r²SCAN+rVV10", "program": "our DFT code", "energy_above_hull_meV_per_atom": 151, "magnetic_order": "none"}, "notes_on_the_results": {"notes": ["The basins leave out 2% of the cell, where the density is under 0.001 electrons per bohr³.", "The remaining notes are on the crystal's structure and ground state.", "Its volume ends 5% smaller than in the measured structure from which it began. The calculation leaves out thermal and zero-point expansion."]}, "run_times": {"this_property": ["Our DFT code, r²SCAN+rVV10 single point with Bader charges (78 atoms, 63 k-points): 73 s on 16 vCPUs (Intel Xeon)."]}}